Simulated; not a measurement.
{"formula": "AsSeI", "space_group": "P2_1/c", "property": "relaxed structure and ground state", "method": {"name": "vdW-DF2", "program": "VASP 6.6.1", "in_general": "The crystal is relaxed with density functional theory in VASP, a plane-wave PAW code, using vdW-DF2, a nonlocal van der Waals functional, with spin. DFT starts from a learned potential's guess (PET-MAD or PET-OMat) where that lies near the starting structure, and from the starting structure too where the guess goes far. A few collinear magnetic orders are tried wherever a moment survives, and the relaxation keeps the starting symmetry unless such an order lowers it. All this is at 0 K, for perfectly ordered crystals, without zero-point energy, spin–orbit coupling or a Hubbard U. VASP gives the energies, forces and stresses, and our own optimiser moves the atoms and the cell, with the stress corrected for the finite cutoff.", "caveats": ["Spin–orbit coupling, which is left out, may narrow this gap. In our tests on 207 iodides, pooled over methods from PBE and r²SCAN to hybrids and G₀W₀, it took 0.2 eV off the gap in the median, and up to 0.5."]}, "values": {"volume_Å3_per_atom": 36.24, "density_g_per_cm3": 4.29, "formation_energy_eV_per_atom": -0.161, "band_gap_eV": 1.29, "least_direct_gap_eV": 1.37, "magnetic_order": "none"}, "structure": {"cell": {"a": 9.567, "b": 4.417, "c": 13.745, "beta": 131.53}, "sites": [["As", "4e", 0.2126, 0.2135, 0.3618], ["Se", "4e", 0.0899, 0.6141, 0.1888], ["I", "4e", 0.3611, -0.0595, 0.083]], "relaxed_in": "vdW-DF2", "starting_structure": "a measured one from the Crystallography Open Database", "before_relaxation": {"space_group": "P2_1/c", "cell": {"a": 8.839, "b": 4.189, "c": 12.729, "beta": 129.99}, "sites": [["As", "4e", 0.2187, 0.1378, 0.3608], ["Se", "4e", 0.0844, 0.5389, 0.1814], ["I", "4e", 0.3577, 0.0106, 0.0819]]}}, "measured": ["Measured at an unlisted temperature: a = 8.839 Å, b = 4.189 Å, c = 12.729 Å and β = 129.99° (Doklady Akademii Nauk SSSR 251, 1396, 1980; COD 1530126). The relaxed volume is 20.4% larger. In the measured cell, the relaxed fractional coordinates put the farthest atom 0.32 Å from its measured place."], "notes_on_the_results": {"notes": ["Relaxed AsSeI: space group P2_1/c, 12 atoms in the primitive cell, 36.24 Å³ per atom, 4.29 g/cm³", "Neighbours: As has 2 Se at 2.53 and 2.54 Å (97° apart) and 1 I at 2.81 Å [AsSe₂I trigonal pyramid]. Se has 2 As at 2.53 and 2.54 Å (96° apart). I has 1 As at 2.81 Å.", "The strongest bonds, judged by their lengths, form chains, and the shortest contact between those is As–I at 3.76 Å.", "DFT ends in this structure both from the starting structure and from a learned potential's guess.", "Formation energy: −0.161 eV per atom, from grey As (space group R-3m), trigonal Se (space group P3_121) and solid I₂ (space group Cmce).", "Magnetism: no moments survive from a start with parallel spins.", "Band gap (vdW-DF2): 1.29 eV, indirect, from Γ to the zone-boundary point k = (0.5, 0, 0). The least direct gap is 1.37 eV, at a point near k = (0.5, 0, −0.11). Spin–orbit coupling, which is left out, may narrow this gap. In our tests on 207 iodides, pooled over methods from PBE and r²SCAN to hybrids and G₀W₀, it took 0.2 eV off the gap in the median, and up to 0.5. Here k is in the reciprocal axes of the conventional cell."]}, "run_times": {"this_calculation": ["VASP, vdW-DF2 single point, 2 runs (12 atoms, 12 k-points, spin-polarised, light settings): 45 to 47 s each on 16 vCPUs (Intel Xeon).", "The learned potential PET-OMat, finite-difference Hessian to precondition DFT's relaxation, 5 runs (12 atoms): 12 to 15 s each on 4 vCPUs (AMD EPYC), summing to 68 s.", "VASP, vdW-DF2 relaxation, 5 runs (12 atoms): from 87 s (8 k-points, 3 steps) to 7.4 min (12 k-points, 10 steps) on 16 vCPUs, summing to 20 min.", "VASP, vdW-DF2 single point with band energies (12 atoms, 24 k-points, bands at 117 k-points): 3.7 min on 16 vCPUs (Intel Xeon).", "Together these used 6.7 vCPU-hours."]}}